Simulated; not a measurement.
{"formula": "Ti4Nb5In2", "space_group": "C2/m", "property": "optical response and colour of a metal", "method": {"name": "r²SCAN", "program": "dft", "known_error": "In our tests on 21 metals, its reflectance near 633 nm missed the measured one by 4 percentage points in the median, but by 19 to 28 in copper, TiN and AuAl₂, and in an earlier test by 38 in VN."}, "notes": ["The spectrum is that of independent particles, without local fields or spin–orbit coupling. The free electrons' damping isn't calculated, but taken as 0.1 eV. The transitions between bands are smeared by 0.1 eV, and their lifetimes, which would smooth peaks and dips, are left out.", "A reflectance is a flat surface's at normal incidence, and the colour is that of its mirror reflection in daylight. They and ε are means over polarisations. The film is free-standing and has that mean ε, and the sunlight is AM1.5G. The sphere is far smaller than the wavelength, and a value for a range is a mean over photon energy.", "The lowest plasmon is taken as the first energy at which ε₁ rises through zero with an ε₂ under 2, or under 5 if that zero is sharp. The strongest peak of energy loss can lie far higher. Over 8 eV ε₁ often grazes zero, so the plasmon can be many eV wide, and another zero could have counted. Its energy hasn't been tested against measurement."], "values": {"unscreened_plasma_energy_of_free_electrons_eV": 2.98, "least_unscreened_plasma_energy_over_polarisations_eV": 2.13, "polarisation_of_plasmon_and_onset": "in the direction in which the crystal conducts best", "lowest_plasmon_eV": 18.35, "interband_onset_eV": null, "reflectance_percent": {"450 nm": 52, "550 nm": 57, "633 nm": 60, "650 nm": 60}, "permittivity_at_633_nm": {"ε1": -3.4, "ε2": 24}, "interband_ε2": {"0.5 eV": 106, "0.75 eV": 66, "1 eV": 51, "1.25 eV": 41, "1.5 eV": 32, "2 eV": 24, "3 eV": 18, "5 eV": 11}, "plasmonic_quality_−ε1/ε2_at_633_nm": 0.14, "colour_CIELAB": {"L*": 80, "a*": 1, "b*": 4, "C*": 4}, "sunlight_absorbed_by_an_opaque_piece_percent": 38, "daylight_through_a_10_nm_film_percent": 20, "width_of_hyperbolic_range_eV": 0.0, "absorption_of_a_small_sphere_in_water_um2_per_um3": {"400 to 700 nm": 13, "700 to 1350 nm": 4.0}, "mean_interband_ε2_from_800_to_2500_nm": 55}, "structure": {"cell": {"a": 10.466, "b": 3.399, "c": 11.684, "beta": 105.54}, "sites": [["Ti", "4i", 0.0968, 0, 0.6214], ["Ti", "4i", 0.2973, 0, 0.9118], ["Nb", "2a", 0, 0, 0], ["Nb", "4i", 0.1769, 0, 0.2761], ["Nb", "4i", 0.3631, 0, 0.5521], ["In", "4i", 0.4364, 0, 0.1844]], "relaxed_in": "r²SCAN", "starting_structure": "a calculated one from the Alexandria database"}, "ground_state": {"method": "r²SCAN", "program": "dft", "energy_above_hull_meV_per_atom": 71, "magnetic_order": "none"}, "notes_on_the_results": {"notes": ["The free electrons' plasma energy is 2.98 eV (4.1 along b, 2.3 at 24° from a and 2.1 at 40° from c). The plasmon is given for light polarised in the direction in which the crystal conducts best. That polarisation's ε₁ first rises through zero at 3.25 eV, but with an ε₂ of 15 that is too damped to count as a plasmon. The lowest zero that is sharp, or has little loss, is the plasmon at 18.35 eV.", "For light polarised in the direction in which the crystal conducts best, the ε₂ of the transitions between bands is already over 1 at 0.3 eV, the lowest energy that is looked at, so no onset is given. A clear window, in which it stays under 1 just above the plasmon, is looked for only where the plasmon lies under 5 eV.", "The absorption of a small sphere of it in water has no strong, clear peak between 0.5 and 5 eV, but rises to 48 μm² per μm³ by 5 eV. The sphere's plasmon needs ε₁ near −3.5 and a small ε₂.", "From 0.90 eV to 1.51 eV, ε₁ is negative for one polarisation and positive for another, and that is the widest of several such stretches. But to count as hyperbolic it has to be larger in size than ε₂ in both, and no such range is 0.05 eV wide. Within that stretch it comes nearest at 1.08 eV, where ε is −16 + 51i along b and 6.6 + 45i at 12° from c."]}, "run_times": {"this_property": ["r²SCAN single point with independent-particle optics (11 atoms, 400 k-points, 100-point k-mesh for the optics, 176 bands, k·p interpolation between the k-points): 44 s on 16 vCPUs (Intel Xeon)."]}}